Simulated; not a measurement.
{"formula": "Mg2ZnSeS2", "space_group": "Cmc2_1", "property": "point defect", "of": {"defect": "Li on Zn's site"}, "method": {"name": "HSE06 supercell at one k-point, with the atoms held where r²SCAN left them after a search in PBEsol, and corrected for its size", "program": "VASP 6.6.1, with our DFT code for the band gap and the permittivities, and pydefect 0.10.1 for the correction", "known_error": "Only two deep acceptors' levels were checked, which were 0.06 and 0.13 eV deeper than measured; it binds localised holes less deeply than our study in r²SCAN, by up to 2 eV in the widest gaps."}, "notes": ["Charges from +3 to −1 were calculated, in a supercell of 48 atoms whose images lie 9.6 Å apart. There, at one mean-value k-point, away from Γ, VASP relaxed 18 defect structures with PBEsol, and then, with r²SCAN, the best at each charge that the defect held. A relaxation stops, often at its first step in the second functional, once it is predicted to gain under 4 meV more in the first or 8 meV in the second, and that gain is counted. One that runs out of steps may have up to 50 meV left. The size correction (after Kumagai and Oba) uses a static permittivity of 7.0 to 7.6 by axis.", "Only the nearest neighbours are listed, so longer bonds may be left out.", "The remaining notes are on the crystal's structure and ground state.", "The gap in r²SCAN is typically 20 to 30% too narrow, by our tests."], "caution": "Some of these results are doubtful; see the notes after them.", "structure": {"cell": {"a": 11.991, "b": 6.971, "c": 6.532}, "sites": [["Mg", "8b", 0.1706, 0.1625, 0], ["Zn", "4a", 0, 0.3251, 0.4845], ["Se", "4a", 0, 0.3421, 0.8607], ["S", "8b", 0.163, 0.1692, 0.3759]], "relaxed_in": "r²SCAN", "starting_structure": "a calculated one from the Alexandria database"}, "values": {"host_band_gap_eV": 3.81, "stable_charges": [0, -1], "further_charges_may_be_stable": true, "transition_levels": [{"charges": "0/-1", "above_valence_band_eV": 0.63, "below_conduction_band_eV": 3.18}]}, "ground_state": {"method": "r²SCAN", "program": "our DFT code", "energy_above_hull_meV_per_atom": 36, "magnetic_order": "none"}, "notes_on_the_results": {"notes": ["VASP then ran HSE06 on three of the defect's structures and on the perfect cell, with the atoms held. Those are the states that were stable in r²SCAN or might become so, and the hybrid hasn't tested any other charge. The valence-band top is the perfect cell's highest level, moved by r²SCAN's step from its k-point to the true top, and the gap of 3.8 eV is HSE06's by our DFT code.", "As the Fermi level rises through the gap, the defect's charge goes from 0 to −1. (0/−1) lies 0.63 eV above the valence-band top and 3.18 eV below the conduction-band bottom. No positive state was found to be stable in the gap (but no starting structure put a second hole into the first one's distortion).", "Counting from the valence-band top, the study from r²SCAN's energies, in the same gap, has (0/−1) at 1.13 eV. That study's energy at a charge of 0 isn't plain r²SCAN's, whose self-interaction tends to spread a carrier. The trapped hole's energy is taken from its orbital, as calculated in the same structure without that carrier.", "At a charge of −1, it has 2 S at 2.40 Å and 2 Se at 2.52 Å, where Zn had 2 S at 2.35 Å and 2 Se at 2.46 Å. At a charge of 0, with one unpaired electron and 70% of the atoms' spin on one Se, it has 2 S at 2.33 Å and 1 Se at 2.45 Å, where Zn had 2 S at 2.35 Å and 2 Se at 2.46 Å (of which 1 Se is now 3.09 Å away), and lies 0.3 Å off the site.", "With self-interaction taken out, the study in r²SCAN traps a hole 1.13 eV from the valence-band top, at a charge of 0. Methods can differ by half an eV or more on such a carrier, even on one structure.", "HSE06 often makes so wide a gap too narrow, by a few tenths of an eV or, in the widest, by over 2 eV, so levels may lie further from one edge or both than is given, and one just inside the true gap may be missed."]}, "run_times": {"this_property": ["Our DFT code, r²SCAN single point (12 atoms, 36 k-points): 14 s on 4 vCPUs (Intel Xeon Platinum 8259CL).", "Our DFT code, HSE06 single point (12 atoms, 3×3×3 k-mesh): 29 s on 16 vCPUs (AMD EPYC).", "Our DFT code, r²SCAN single point with band energies (12 atoms, 105 k-points, bands at 4 k-points): 11 s on 4 vCPUs (Intel Xeon 6975P-C).", "Our DFT code, r²SCAN DFPT Γ-point phonons, permittivity and Born charges with their ground state (12 atoms, 36 k-points, further k-points of its own for the field's response): 39 s on 16 vCPUs (AMD EPYC).", "pydefect, finite-size charge corrections, 28 runs: 1 to 4 s each on 4 vCPUs, summing to 66 s.", "Its runs, timed or not, include those on the perfect crystal, and the semilocal search for the defect's structures."]}}